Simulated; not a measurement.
{"formula": "C18H18N8NiO2", "space_group": "P-1", "property": "electric field gradients and quadrupole couplings", "method": {"name": "r²SCAN+rVV10", "program": "our DFT code", "known_error": "In our tests on 74 crystals, none a known magnet or with a U, 83 quadrupole couplings lay typically 10% from the measured ones, but small ones can be far off, and in four salts with nearly degenerate d orbitals Fe's Mössbauer splittings were mostly 1.6 to 3 times too large."}, "notes": ["The gradients are for atoms at rest. Vzz is the tensor's principal value of largest size. A coupling is the size of eQVzz/h, for the isotope's tabulated quadrupole moment Q (Stone, IAEA, INDC(NDS)-0833, 2021). A site's number counts its element's sites in the structure's order.", "The gradient at Ni is less sure than the known error says. In our repeats of gradients over 0.3 × 10²¹ V/m² that passed our other checks, our DFT code's and VASP's sizes differed by over a quarter at 17 of 48 sites of Ni and 12 of 44 of Ir, against 4% of all others.", "The gradients are those of the magnetic state, whose order, uneven filling of the orbitals or slight distortion can give a site a gradient or an asymmetry that the structure's symmetry forbids. Where it makes a site's atoms differ, the largest is given. An NQR line leaves out the hyperfine field of that order, which would split it.", "Our tests had no ²H, and no ¹⁴N in a molecule. Where water or a CH₃, NH₃ or NH₄ group turns, a measured coupling is an average, and can be far smaller.", "The remaining notes are on the crystal's structure and ground state.", "Without a U, the gap in r²SCAN+rVV10 of a compound with moments on an open d shell can be several times too narrow.", "r²SCAN+rVV10 can choose the wrong magnetic order, or give one to a crystal that really has none."], "caution": "Some of these results are doubtful; see the notes after them.", "structure": {"cell": {"a": 7.985, "b": 8.918, "c": 8.279, "alpha": 105.8, "beta": 105.05, "gamma": 116.96}, "sites": [["Ni", "1a", 0, 0, 0], ["C", "2i", 0.0915, 0.3723, 0.3148], ["C", "2i", 0.1036, 0.9134, 0.3378], ["C", "2i", 0.1125, 0.7157, 0.8555], ["C", "2i", 0.2746, 0.4181, 0.2718], ["C", "2i", 0.3287, 0.923, 0.5841], ["C", "2i", 0.3944, 0.5035, 0.8132], ["C", "2i", 0.3833, 0.3568, 0.6864], ["C", "2i", 0.4265, 0.3162, 0.1059], ["C", "2i", 0.4497, 0.6033, 0.3565], ["O", "2i", 0.1913, 0.9065, 0.9693], ["N", "2i", 0.0375, 0.9649, 0.2381], ["N", "2i", 0.1507, 0.8392, 0.4398], ["N", "2i", 0.2643, 0.2765, 0.1472], ["N", "2i", 0.4811, 0.9803, 0.7152], ["H", "2i", 0.0665, 0.2743, 0.3759], ["H", "2i", 0.1266, 0.5018, 0.4187], ["H", "2i", 0.0892, 0.6362, 0.9376], ["H", "2i", 0.2283, 0.7145, 0.8088], ["H", "2i", 0.2466, 0.2138, 0.6231], ["H", "2i", 0.2686, 0.4782, 0.8527], ["H", "2i", 0.3089, 0.9528, 0.0898], ["H", "2i", 0.4539, 0.7142, 0.4567], ["H", "2i", 0.4076, 0.1978, 0.0015]], "relaxed_in": "r²SCAN+rVV10", "starting_structure": "a measured one from the Crystallography Open Database"}, "values": {"sites": {"Ni": {"Vzz_1e21_V_per_m2": -3.86, "asymmetry": 0.93, "isotope": "61Ni", "quadrupole_coupling_size_MHz": 15.1, "highest_NQR_line_MHz": 8.58}, "C1": {"Vzz_1e21_V_per_m2": -0.9, "asymmetry": 0.82}, "C2": {"Vzz_1e21_V_per_m2": -2.69, "asymmetry": 0.05}, "C3": {"Vzz_1e21_V_per_m2": 3.83, "asymmetry": 0.23}, "C4": {"Vzz_1e21_V_per_m2": 2.9, "asymmetry": 0.77}, "C5": {"Vzz_1e21_V_per_m2": -2.66, "asymmetry": 0.15}, "C6": {"Vzz_1e21_V_per_m2": 2.79, "asymmetry": 0.15}, "C7": {"Vzz_1e21_V_per_m2": 3.87, "asymmetry": 0.08}, "C8": {"Vzz_1e21_V_per_m2": 3.11, "asymmetry": 0.87}, "C9": {"Vzz_1e21_V_per_m2": 2.85, "asymmetry": 0.14}, "O": {"Vzz_1e21_V_per_m2": -16.2, "asymmetry": 0.81, "isotope": "17O", "quadrupole_coupling_size_MHz": 10.0, "highest_NQR_line_MHz": 2.73}, "N1": {"Vzz_1e21_V_per_m2": 2.51, "asymmetry": 0.96, "Vzz_axis": "at 86° to its shortest bond (to C)", "isotope": "14N", "quadrupole_coupling_size_MHz": 1.24, "highest_NQR_line_MHz": 1.23}, "N2": {"Vzz_1e21_V_per_m2": 8.01, "asymmetry": 0.37, "Vzz_axis": "at 28° to its shortest bond (to C)", "isotope": "14N", "quadrupole_coupling_size_MHz": 3.96, "highest_NQR_line_MHz": 3.34}, "N3": {"Vzz_1e21_V_per_m2": -6.62, "asymmetry": 0.11, "Vzz_axis": "at 59° to its shortest bond (to C)", "isotope": "14N", "quadrupole_coupling_size_MHz": 3.27, "highest_NQR_line_MHz": 2.54}, "N4": {"Vzz_1e21_V_per_m2": -3.5, "asymmetry": 0.63, "Vzz_axis": "towards a neighbouring C", "isotope": "14N", "quadrupole_coupling_size_MHz": 1.73, "highest_NQR_line_MHz": 1.57}, "H1": {"Vzz_1e21_V_per_m2": 2.68, "asymmetry": 0.03, "isotope": "2H", "quadrupole_coupling_size_MHz": 0.185, "highest_NQR_line_MHz": 0.141}, "H2": {"Vzz_1e21_V_per_m2": 2.75, "asymmetry": 0.05, "isotope": "2H", "quadrupole_coupling_size_MHz": 0.19, "highest_NQR_line_MHz": 0.145}, "H3": {"Vzz_1e21_V_per_m2": 2.62, "asymmetry": 0.06, "isotope": "2H", "quadrupole_coupling_size_MHz": 0.181, "highest_NQR_line_MHz": 0.139}, "H4": {"Vzz_1e21_V_per_m2": 2.65, "asymmetry": 0.05, "isotope": "2H", "quadrupole_coupling_size_MHz": 0.183, "highest_NQR_line_MHz": 0.14}, "H5": {"Vzz_1e21_V_per_m2": 2.88, "asymmetry": 0.05, "isotope": "2H", "quadrupole_coupling_size_MHz": 0.199, "highest_NQR_line_MHz": 0.152}, "H6": {"Vzz_1e21_V_per_m2": 2.91, "asymmetry": 0.06, "isotope": "2H", "quadrupole_coupling_size_MHz": 0.201, "highest_NQR_line_MHz": 0.154}, "H7": {"Vzz_1e21_V_per_m2": 2.83, "asymmetry": 0.19, "isotope": "2H", "quadrupole_coupling_size_MHz": 0.196, "highest_NQR_line_MHz": 0.156}, "H8": {"Vzz_1e21_V_per_m2": 2.82, "asymmetry": 0.08, "isotope": "2H", "quadrupole_coupling_size_MHz": 0.195, "highest_NQR_line_MHz": 0.15}, "H9": {"Vzz_1e21_V_per_m2": 2.72, "asymmetry": 0.07, "isotope": "2H", "quadrupole_coupling_size_MHz": 0.188, "highest_NQR_line_MHz": 0.144}}}, "ground_state": {"method": "r²SCAN+rVV10", "program": "our DFT code", "energy_above_hull_meV_per_atom": 233, "magnetic_order": "ferromagnetic", "kind_of_order_is_decided_in_this_method": false}, "notes_on_the_results": {"notes": ["By Löwdin's projections, N2's p orbital along the axis of Vzz holds 1.13 electrons, and the two across it 1.49 each on average; N3's p orbital along the axis of Vzz holds 1.55 electrons, and the two across it 1.20 each on average; N4's p orbital along the axis of Vzz holds 1.43 electrons, and the two across it 1.24 each on average. These counts move charge from anions to cations, so they compare only between sites with like neighbours, and to about 0.03 electron. In our tests such counts followed large changes of a gradient, but not always those of about 10%.", "Where the asymmetry is near 1, Vzz's sign and axis say little.", "The remaining notes are on the crystal's structure and ground state.", "Its volume ends 8% smaller and its cell's c ends 7% shorter than in the measured structure from which it began. The calculation leaves out thermal and zero-point expansion.", "The magnetic order is undecided, since the lowest states are too close to rank with confidence. The spins lie 8.0 Å or more apart and hardly couple, so they would be paramagnetic at all but the lowest temperatures."]}, "run_times": {"this_property": ["Our DFT code, r²SCAN+rVV10 single point with electric field gradients (47 atoms, 120 k-points, spin-polarised): 1.9 min on 16 vCPUs (Intel Xeon).", "Our DFT code, r²SCAN+rVV10 single point (47 atoms, 120 k-points, spin-polarised): 3.1 min on 16 vCPUs (Intel Xeon).", "Together these used 79 vCPU-minutes."]}}